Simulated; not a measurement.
{"formula": "HfCoRuGa", "space_group": "F-43m", "property": "orbital make-up of the electronic states", "method": {"name": "r²SCAN, with Löwdin's projections of the states", "program": "our DFT code", "known_error": "In our tests on 61 crystals, our DFT code and VASP agreed within 0.05 eV on a centre and 1 point on a share nine times in ten, but another choice of orbitals often changes a share by 10 to 60% of itself, and typically moves a centre by 0.1 eV, or by 0.3 for an early metal's d and 0.7 for a metal's p."}, "notes": ["Our DFT code projects the states on free atoms' orbitals, made orthogonal by Löwdin's method, and our own script averages over energy, so counts and shares are approximate.", "A shell's centre is the mean energy of the middle 80% of its filled states, over all its element's atoms, and its marks are the means around their 10% and 90% points. Its count includes its share of the bonds, so a formally empty shell has one too.", "Energies are from the Fermi level, and states are counted down to −12 eV, or −17 for Hf 5d, Ga 4s and Ga 4p. A shell may have gaps between its marks, so its centre is a mean and needn't be a level. Weight in a distant band can pull a mark far out, and the centre too.", "Densities of states are of both spins, and are converged to about 5%, except beside narrow peaks and in dips. Those at the Fermi level are averaged over about 0.1 eV, so beside a steep edge they take in its tail.", "The rest of the states lies in shells that aren't named, such as most elements' outer s, or in no orbital, as between the atoms. Most metals' empty p shells aren't projected on, so their neighbours' counts and shares take in part of that weight.", "These states are calculated without spin–orbit coupling, which would split Hf 5d.", "The remaining notes are on the crystal's structure and ground state.", "r²SCAN puts the magnetic metals Cr, Fe and Co too low in energy beside many of their compounds, so one that has been made can seem unstable, most of all where that element is among its competing phases."], "values": {"filled_shells": {"Hf 5d": {"electrons_per_atom": 3.0, "centre_eV": -3.13, "lower_mark_eV": -6.4, "upper_mark_eV": -1.3}, "Co 3d": {"electrons_per_atom": 7.9, "centre_eV": -1.97, "lower_mark_eV": -3.4, "upper_mark_eV": -1.1}, "Ru 4d": {"electrons_per_atom": 7.5, "centre_eV": -2.71, "lower_mark_eV": -4.7, "upper_mark_eV": -1.2}, "Ga 4s": {"electrons_per_atom": 1.1, "centre_eV": -7.66, "lower_mark_eV": -9.0, "upper_mark_eV": -2.8}, "Ga 4p": {"electrons_per_atom": 2.4, "centre_eV": -3.8, "lower_mark_eV": -5.8, "upper_mark_eV": -1.3}}, "states_at_the_fermi_level_per_eV_per_atom": 0.077, "mean_states_per_eV_per_atom_in_ranges_from_the_fermi_level": {"−1.5 to 0 eV": 0.73, "−0.3 to 0 eV": 0.039, "0 to 0.3 eV": 0.24, "0 to 1.5 eV": 0.63}, "shares_at_the_fermi_level_percent": {"Co 3d": 50, "Ru 4d": 31, "Hf 5d": 12, "Ga 4p": 5, "the rest": 2}, "states_at_the_fermi_level_per_eV_per_atom_of_its_element": {"Hf 5d": 0.038, "Co 3d": 0.15, "Ru 4d": 0.095, "Ga 4s": 0.0, "Ga 4p": 0.015}}, "structure": {"cell": {"a": 6.11}, "sites": [["Hf", "4a", 0, 0, 0], ["Co", "4c", 0.25, 0.25, 0.25], ["Ru", "4d", 0.75, 0.75, 0.75], ["Ga", "4b", 0.5, 0.5, 0.5]], "relaxed_in": "r²SCAN", "starting_structure": "a calculated one from the Open Quantum Materials Database"}, "ground_state": {"method": "r²SCAN", "program": "our DFT code", "energy_above_hull_meV_per_atom": 18, "magnetic_order": "none"}, "notes_on_the_results": {"notes": ["Within 1.5 eV of the Fermi level the density of states, per eV and atom and averaged over about 0.1 eV, is highest (2.00) at the lower end of that range. Within 1.5 eV of the Fermi level it is lowest (0.036) at −0.15 eV."]}, "run_times": {"this_property": ["Our DFT code, r²SCAN single point with density of states (4 atoms, 10×10×10 k-mesh, 19×19×19 k-mesh for the density of states): 27 s on 4 vCPUs (AMD EPYC)."]}}